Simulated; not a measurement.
{"series": "Capture at the (+2/+1) level of v_Si in silicon, alone and with a neighbouring defect", "what_changes": "the neighbour", "about": "These values are gathered from the members' own records, and the series may have further members that aren't given here. A pair of members is compared in the methods that have both. The methods disagree on it if two put it in opposite orders, each by more than any stated margin, and it's otherwise too close to tell if one is within that margin. Signs are counted likewise. A percentage is null where the mean size is within the margin. Agreement between methods doesn't show that they're right.", "quantities": [{"quantity": "the level above the valence band, in eV", "methods_and_checks": ["DFT, in supercells of 120 to 224 sites, with the screened hybrid HSE06, r²SCAN with 1/ε∞ of exact exchange (DD-r²SCAN), the middle-range hybrid HISS and plain r²SCAN. Each has its own band edges and its own curves, along the line between the two charges' minima. A small v is a vacancy. HSE06's levels passed their lab check, missing 55 measured ones, mostly in Si, Ge and GaN, by 0.13 eV on average (10% of the gap), while HISS's and r²SCAN's failed it. HSE06's differences within a host missed by 0.14 eV, nearly their own mean size, its only three in oxides were about 0.4 eV too shallow, and no gate oxide or silicon nitride was checked."], "members": [{"member": "v_Si", "note": "It's outside the gap in r²SCAN.", "HSE06": 0.08, "DD-r²SCAN": 0.03, "HISS": 0.17, "r²SCAN": -0.12}, {"member": "v_Si–Cl_i", "note": "Its own record has further notes. It's outside the gap in r²SCAN.", "HSE06": 0.17, "DD-r²SCAN": 0.09, "r²SCAN": -0.06}, {"member": "Ge_Si–v_Si", "note": "It's outside the gap in r²SCAN.", "HSE06": 0.08, "DD-r²SCAN": 0.03}], "agreement": {"margin": 0.03, "all methods": {"on_each_member's_sign": {"agree": 0, "disagree": 2, "too_close_to_tell": 1}, "on_each_pair's_order": {"agree": 2, "disagree": 0, "too_close_to_tell": 1}}, "DD-r²SCAN against HSE06": {"on_each_member's_sign": {"agree": 1, "disagree": 0, "too_close_to_tell": 2}, "on_each_pair's_order": {"agree": 2, "disagree": 0, "too_close_to_tell": 1}, "mean_difference": -0.06, "mean_absolute_difference_as_percent_of_the_mean_size": 54.5, "mean_absolute_difference_in_changes_between_members_as_percent_of_their_mean_size": 33.3}, "r²SCAN against HSE06": {"on_each_member's_sign": {"agree": 0, "disagree": 2}, "on_each_pair's_order": {"agree": 1, "disagree": 0}, "mean_difference": -0.215, "mean_absolute_difference_as_percent_of_the_mean_size": 172.0, "mean_absolute_difference_in_changes_between_members_as_percent_of_their_mean_size": 33.3}}}, {"quantity": "the mean of the two charges' relaxation energies, in eV", "methods_and_checks": ["DFT, in supercells of 120 to 224 sites, with the screened hybrid HSE06, r²SCAN with 1/ε∞ of exact exchange (DD-r²SCAN), the middle-range hybrid HISS and plain r²SCAN. Each has its own band edges and its own curves, along the line between the two charges' minima. A small v is a vacancy. These missed their lab check: 20 in HSE06, mostly in GaN, were too large by 0.17 eV on average (53% of their mean), as an offset and not a factor, though changes within a host were good to 28%."], "members": [{"member": "v_Si", "HSE06": 0.12, "DD-r²SCAN": 0.09, "HISS": 0.1, "r²SCAN": 0.07}, {"member": "v_Si–Cl_i", "note": "Its own record has further notes.", "HSE06": 0.08, "DD-r²SCAN": 0.08, "r²SCAN": 0.05}, {"member": "Ge_Si–v_Si", "HSE06": 0.13, "DD-r²SCAN": 0.1}], "agreement": {"margin": 0.03, "all methods": {"on_each_member's_sign": {"agree": 3, "disagree": 0}, "on_each_pair's_order": {"agree": 0, "disagree": 0, "too_close_to_tell": 3}}, "DD-r²SCAN against HSE06": {"on_each_member's_sign": {"agree": 3, "disagree": 0}, "on_each_pair's_order": {"agree": 0, "disagree": 0, "too_close_to_tell": 3}, "mean_difference": -0.02, "mean_absolute_difference_as_percent_of_the_mean_size": 18.2, "mean_absolute_difference_in_changes_between_members_as_percent_of_their_mean_size": 60.0}, "r²SCAN against HSE06": {"on_each_member's_sign": {"agree": 2, "disagree": 0}, "on_each_pair's_order": {"agree": 0, "disagree": 0, "too_close_to_tell": 1}, "mean_difference": -0.04, "mean_absolute_difference_as_percent_of_the_mean_size": 40.0, "mean_absolute_difference_in_changes_between_members_as_percent_of_their_mean_size": 50.0}}}, {"quantity": "the classical barrier to capturing a hole, in eV, where the level is in the gap and the curves give one under 2.5", "methods_and_checks": ["DFT, in supercells of 120 to 224 sites, with the screened hybrid HSE06, r²SCAN with 1/ε∞ of exact exchange (DD-r²SCAN), the middle-range hybrid HISS and plain r²SCAN. Each has its own band edges and its own curves, along the line between the two charges' minima. A small v is a vacancy. These missed their lab check: half of 16 in HSE06 were 0.12 to 2.3 eV where the measured activation energy is under 0.09, so a high one doesn't show that the real capture is slow."], "members": [{"member": "v_Si", "HSE06": 0.0, "DD-r²SCAN": 0.01, "HISS": 0.01}, {"member": "v_Si–Cl_i", "note": "Its own record has further notes.", "HSE06": 0.02, "DD-r²SCAN": 0.0}, {"member": "Ge_Si–v_Si", "HSE06": 0.01, "DD-r²SCAN": 0.01}], "agreement": {"margin": 0.03, "all methods": {"on_each_member's_sign": {"agree": 0, "disagree": 0, "too_close_to_tell": 3}, "on_each_pair's_order": {"agree": 0, "disagree": 0, "too_close_to_tell": 3}}, "DD-r²SCAN against HSE06": {"on_each_member's_sign": {"agree": 0, "disagree": 0, "too_close_to_tell": 3}, "on_each_pair's_order": {"agree": 0, "disagree": 0, "too_close_to_tell": 3}, "mean_difference": -0.00333, "mean_absolute_difference_as_percent_of_the_mean_size": null, "mean_absolute_difference_in_changes_between_members_as_percent_of_their_mean_size": null}}}]}